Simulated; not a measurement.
{"formula": "BaCuTeF", "space_group": "P4/nmm", "property": "the band gap in LAK, TASK, mTASK or HLE17, semilocal stand-ins for a hybrid", "method": {"name": "a meta-GGA made for gaps, starting from the crystal as relaxed in r²SCAN", "program": "VASP 6.6.1", "settings": {"functional": "mTASK"}, "run_in": "mTASK", "in_general": "Each meta-GGA is self-consistent on the ground state's structure and magnetic order, without spin–orbit coupling. Against measured gaps, our mean signed errors for s–p semiconductors and for insulators over 4.5 eV were: TASK +0.1 and −0.5 eV, mTASK +0.4 and +0.5, LAK −0.2 and −2.4, HLE17 −0.3 and −1.7, and r²SCAN −0.6 and −2.5. All were low for oxides with empty d shells, and TASK averaged −0.7 in oxides and fluorides. VASP gives the levels, and our own scripts find the band edges. Any check in GPAW calls Libxc through a wrapper of our own for LAK and HLE17, and makes some of its PAW files afresh."}, "values": {"band_gap_in_mTASK_in_eV": 1.75, "excess_of_the_least_direct_gap_over_the_band_gap_in_mTASK_in_eV": 0}, "structure": {"origin_choice": 2, "cell": {"a": 4.422, "c": 9.415}, "sites": [["Ba", "2c", 0.25, 0.25, 0.3433], ["Cu", "2a", 0.75, 0.25, 0], ["Te", "2c", 0.25, 0.25, 0.8401], ["F", "2b", 0.75, 0.25, 0.5]], "relaxed_in": "r²SCAN", "starting_structure": "a calculated one from the Materials Project"}, "notes_on_the_results": {"notes": ["Band gap in mTASK, by VASP, on the structure that r²SCAN gave: 1.75 eV, direct, at Γ.", "Band gap in r²SCAN itself, by our DFT code in the ground state: 1.23 eV, direct, at Γ."]}, "run_times": {"this_calculation": ["VASP, mTASK ground state and band-edge search (8 atoms, 75 k-points): 2.5 min on 16 vCPUs (Intel Xeon)."]}}